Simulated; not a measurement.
{"formula": "Ta5Ge3", "space_group": "I4/mcm", "property": "relaxed structure and ground state", "method": {"name": "PBE0", "program": "dft", "in_general": "The crystal is relaxed with density functional theory in a plane-wave PAW code, using PBE0, a hybrid functional with a quarter of exact exchange, with spin. DFT starts from a learned potential's guess (PET-MAD or PET-OMat) where that lies near the starting structure, and from the starting structure too where the guess goes far. A few collinear magnetic orders are tried wherever a moment survives, and the relaxation keeps the starting symmetry unless such an order lowers it. All this is at 0 K, for perfectly ordered crystals, without zero-point energy, spin–orbit coupling, a Hubbard U or long-range dispersion forces. Here r²SCAN relaxes each crystal first and searches its magnetic orders. PBE0 then relaxes it again on a coarser k-mesh, and its energy is corrected to the usual mesh by the change that r²SCAN shows between the two. In HSE06, where we tested it, that leaves an error of about 2 meV per atom in an insulator, and up to 20 in a metal. Where both functionals give a crystal no moments and a gap of over 0.15 eV, and r²SCAN shows that the coarser mesh displaces its structure, that is corrected in the same way."}, "notes": ["PBE0 began from r²SCAN's result, and ran on a coarser k-mesh. Its energy is corrected to the usual mesh by the change that r²SCAN shows between the two, which in a metal leaves it uncertain by 5 to 20 meV per atom."], "values": {"volume_Å3_per_atom": 16.45, "density_g_per_cm3": 14.17, "formation_energy_eV_per_atom": -0.52, "band_gap_eV": 0.0, "magnetic_order": "none"}, "structure": {"cell": {"a": 6.617, "c": 12.023}, "sites": [["Ta", "4c", 0, 0, 0], ["Ta", "16l", 0.1612, 0.6612, 0.1533], ["Ge", "4a", 0, 0, 0.25], ["Ge", "8h", 0.3643, 0.8643, 0]], "relaxed_in": "PBE0", "starting_structure": "a calculated one from the Materials Project", "before_relaxation": {"space_group": "I4/mcm", "cell": {"a": 6.635, "c": 12.017}, "sites": [["Ta", "4c", 0, 0, 0], ["Ta", "16l", 0.1608, 0.6608, 0.1538], ["Ge", "4a", 0, 0, 0.25], ["Ge", "8h", 0.3641, 0.8641, 0]]}}, "notes_on_the_results": {"notes": ["Relaxed Ta₅Ge₃: space group I4/mcm, 16 atoms in the primitive cell, 16.45 Å³ per atom, 14.17 g/cm³", "Neighbours: Ta1 has 6 Ge (4 at 2.57 and 2 at 3.01 Å) and 8 Ta at 3.09 Å. Ta2 has 5 Ge (1 at 2.65, 2 at 2.70 and 2 at 2.74 Å) and 10 Ta at 2.86 to 3.51 Å. Ge1 has 10 Ta (8 at 2.74 and 2 at 3.01 Å). Ge2 has 1 Ge at 2.54 Å and 8 Ta (2 at 2.57, 2 at 2.65 and 4 at 2.70 Å).", "Formation energy: −0.520 eV per atom, from bcc Ta (space group Im-3m) and Ge (space group Fd-3m).", "Magnetism: no moments. No lower state with moments came from a search in r²SCAN, or from a start with high spins in PBE0.", "r²SCAN had relaxed the crystal to 16.50 Å³ per atom.", "Band gap (PBE0): none, so it is a metal."]}, "run_times": {"this_calculation": ["r²SCAN single point, 7 runs (16 atoms): from 7 s (147 k-points, light settings) to 25 s (392 k-points) on 4 vCPUs, summing to 99 s.", "r²SCAN relaxation (16 atoms, 144 k-points, 5 steps): 13 s on 16 vCPUs (AMD EPYC).", "PBE0 single point (16 atoms, 75 k-points): 1.7 min on 16 vCPUs (AMD EPYC).", "PBE0 single point, 2 runs (16 atoms, 75 k-points, spin-polarised): 6.1 to 16 min each on 32 vCPUs (Intel Xeon).", "PBE0 relaxation (16 atoms, 75 k-points, 5 steps): 5.4 min on 16 vCPUs (AMD EPYC).", "Together these used 14 vCPU-hours."]}}